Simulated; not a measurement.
{"step": "CH3CHNHCH3* → CH3CNHCH3* + H*", "face": "Ru(10-15)", "about": "Part of a network of reactions for the thermal atomic layer deposition of Ru on itself. The slab was cut from the crystal at rev-vdW-DF2's lattice (a = 2.711, c = 4.276 Å), and is 7.2 Å thick, with its lowest 50% of atoms held. It has narrow (0001) terraces, between steps of both close-packed sorts. In rev-vdW-DF2's tests of this slab with Cl, CO and an adatom, a finer k-mesh than the energies' moved an energy of adsorption by up to 0.01 eV (0.6%), a wider cell (where the site was the same) by 0.01 eV (0.6%), and more held layers by 0.13 eV (7.0%), where the percentages are of those energies' mean size.", "method": "Plane-wave PAW DFT in our DFT code. rev-vdW-DF2 made the structures and vibrations, from starts that learned potentials proposed, and r²SCAN+rVV10, optB88-vdW and RPBE are single points on those structures. optB88-vdW is close kin to rev-vdW-DF2, so their agreement shows little, and RPBE has no dispersion, so it binds large fragments too weakly. A star marks what is adsorbed. Each fragment is alone in its cell on a clean face, where a film that grows is crowded and rough. Energies are electronic, with no zero-point energy unless they say so. The slab is Ru80, with its lowest 40 atoms held, in a cell of 1.35 nm² by 25 Å, with a dipole correction. Its k-mesh is 2×2 shifted for structures and 3×3 for energies, which are extrapolated from a Gaussian smearing of 0.2 eV. Each energy had a search for lower electronic states. rev-vdW-DF2's also tested for a magnet, and the other methods have spin only where it found one. Wavenumbers are with the slab held still, so by the reduced mass the stretch of a bond to one of its atoms is too low, by up to about half where that atom is much the lighter. Reactants and products are each at their lowest found, and apart, from runs that aren't among those timed here. Atoms count as bonded within 1.22 times the sum of their covalent radii plus 0.1 Å, and hollows of different stacking aren't told apart.", "search": "The learned potential PET-MAD began 18 scans and 40 guesses with the bonds half made, and refined the lowest, which it also tried at 24 other places. Another learned potential climbed from 32 copies of the lowest tops. DFT tried 4 of the lowest paths, and a lower one may exist. Moves between sites and conformers are taken to be faster than the step. One calculator jumped between all these structures, which is the likely cause of any warning on its trajectory's energy.", "known_errors": ["Against 15 barriers of small molecules on Ru, Rh, Ir and NiAl, derived from measurements (three are those of functionals that match molecular beams, one of them RPBE), the mean absolute error was 0.41 eV (46% of the mean size) in rev-vdW-DF2, 0.50 (55%) in r²SCAN+rVV10, 0.35 (39%) in optB88-vdW and 0.16 (18%) in RPBE. On average rev-vdW-DF2 put the 7 from the gas 0.56 eV (77%) too low, the 5 splittings on the surface 0.29 eV (31%) too low and the 3 recombinations 0.28 eV (22%) too high. In rev-vdW-DF2, 29 differences between them of over 0.2 eV (0.87 on average) were 58% off, and 86% had the right sign. So rev-vdW-DF2 missed our pass mark (0.2 eV and 25%, with differences under 50% off and 85% right in sign). RPBE met it. Trends between faces are barely tested. No measured case had a halogen, a precursor or a large ligand, or was on Mo or a silicide.", "A random 162 steps were searched again on PET-MAD alone, about three times as hard and from another seed. In rev-vdW-DF2 its top was over 0.1 eV lower (about 14% of a typical barrier) in 24, and that much higher in 11. Only 10 of the lower ones were converged saddles that lead to the products, and those were at most 0.5 eV lower.", "As a test of the program alone, VASP made r²SCAN+rVV10 single points on the same structures for 1099 steps of smaller fragments without spin. Its barriers differed from our DFT code's by a mean 0.004 eV (0.6% of their mean size), and by at most 0.03."], "outcome": "The top is a saddle that was converged on DFT's forces, with a negative curvature along its mode. DFT relaxations from its two sides gave the structures before and after it. Those could stop at 0.05 eV/Å, so either may be a shelf and no true minimum.", "top_above_the_reactants_eV": {"rev-vdW-DF2": 0.54, "r²SCAN+rVV10": 0.55, "optB88-vdW": 0.63, "RPBE": 0.59, "range": "0.09 eV, 16% of their mean size (0.09 eV without RPBE)"}, "reaction_energy_eV": {"rev-vdW-DF2": -0.1, "r²SCAN+rVV10": -0.14, "optB88-vdW": -0.04, "RPBE": -0.09, "range": "0.10 eV, of values near zero (0.10 eV without RPBE)", "signs": "agree"}, "rates": {"about": "By transition-state theory, at kT/h over the highest in free energy of the top and the two sides, with no tunnelling, diffusion or count of equivalent paths. Where two fragments meet, a constant is per site, and is to be multiplied by both coverages. The adsorbate's atoms vibrate harmonically on a rigid slab, with imaginary modes and those under 50 cm⁻¹ raised to that, which understates the entropy of what is loosely bound.", "°C": [200, 300, 400], "forward": {"rev-vdW-DF2_zero_point_change_to_the_top_eV": -0.16, "rev-vdW-DF2_prefactor_over_the_top_at_300_°C_per_s": "8.9e+12", "log10_rate_constant_per_s": {"rev-vdW-DF2": [8.7, 9.5, 10.1], "r²SCAN+rVV10": [8.6, 9.5, 10.1], "optB88-vdW": [7.8, 8.8, 9.5], "RPBE": [8.3, 9.2, 9.8], "range": [0.9, 0.7, 0.6], "range_without_RPBE": [0.9, 0.7, 0.6]}}, "backward": {"rev-vdW-DF2_zero_point_change_to_the_top_eV": 0.0, "rev-vdW-DF2_prefactor_over_the_top_at_300_°C_per_s": "5.2e+12", "log10_rate_constant_per_s": {"rev-vdW-DF2": [5.8, 7.1, 7.9], "r²SCAN+rVV10": [5.4, 6.7, 7.6], "optB88-vdW": [5.6, 6.9, 7.8], "RPBE": [5.5, 6.8, 7.7], "range": [0.4, 0.4, 0.3], "range_without_RPBE": [0.4, 0.4, 0.3]}}}, "in_rev-vdW-DF2": {"apart": {"CH3CHNHCH3*": "C to 1 Ru; N to 1 Ru", "CH3CNHCH3*": "C to 2 Ru; N to 1 Ru", "H*": "H to 2 Ru"}, "along_the_path": {"before": {"eV_against_the_top_on_the_structures_mesh": -0.3, "parting_C5–H6_Å": 1.14, "bonded": "C to 2 Ru; N to 1 Ru"}, "top": {"eV_against_the_top_on_the_structures_mesh": 0.0, "parting_C5–H6_Å": 1.57, "bonded": "C to 2 Ru; H to 1 Ru; N to 1 Ru"}, "after": {"eV_against_the_top_on_the_structures_mesh": -0.65, "parting_C5–H6_Å": 2.74, "bonded": "C to 2 Ru; H to 2 Ru; N to 1 Ru"}}, "at_the_top": {"bonds_to_the_slab_Å": {"C5–Ru(s)": [2.11, 2.13], "H6–Ru(s)": [1.69], "N7–Ru(s)": [2.15]}, "own_bonds_Å": {"C1–C5": 1.51, "C5–N7": 1.43, "N7–C9": 1.47}, "bader_charge_e": -0.09, "bader_charges_e": {"C1": 0.03, "C5": 0.1, "N7": -1.03, "C9": 0.32}, "work_function_eV": {"clean": 4.87, "with_it": 4.13}, "d_band_centre_of_the_bonded_atoms_when_clean_eV": -1.32, "largest_move_of_a_slab_atom_Å": 0.09, "wavenumbers_cm-1": "826i 49 103 116 174 200 211 245 299 348 436 567 589 767 853 984 1020 1045 1100 1128 1218 1346 1393 1404 1414 1422 1442 1449 1762 2909 2938 2984 3019 3033 3051 3237", "structure_Å": "C1 0.00 0.00 2.68; H2 0.79 0.70 2.39; H3 -0.47 0.38 3.60; H4 0.47 -0.97 2.89; C5 -1.00 -0.11 1.56; H6 -1.71 1.30 1.52; N7 -2.05 -1.06 1.69; H8 -2.96 -0.75 1.31; C9 -2.18 -1.99 2.82; H10 -2.48 -1.45 3.73; H11 -1.23 -2.51 2.99; H12 -2.95 -2.73 2.55; Ru(s) -1.15 1.23 -0.06; Ru(s) -0.91 -1.47 -0.08"}}, "run_times": ["a search for a fragment's poses with the learned potential PET-MAD (92 atoms): 459 s on 16 vCPUs (AMD EPYC).", "a search for a step's saddles with the learned potential PET-MAD (92 atoms): 1,035 s on 16 vCPUs (AMD EPYC).", "rev-vdW-DF2 search for a saddle and its ends in our DFT code, with the learned potential PET-MAD choosing the steps, 2 runs (92 atoms): 1,148 to 2,267 s each on 16 vCPUs (AMD EPYC, Intel Xeon).", "rev-vdW-DF2 relaxation of a slab in our DFT code (80 atoms): 45 s on 16 vCPUs (AMD EPYC).", "rev-vdW-DF2 single point on a slab in our DFT code, with a search for lower electronic states, 3 runs (80 to 92 atoms): 31 to 437 s each on 16 vCPUs (AMD EPYC).", "r²SCAN+rVV10 single point on a slab in our DFT code, with a search for lower electronic states, 2 runs (80 to 92 atoms): 170 to 504 s each on 16 vCPUs (AMD EPYC, Intel Xeon).", "optB88-vdW single point on a slab in our DFT code, with a search for lower electronic states, 2 runs (80 to 92 atoms): 45 to 257 s each on 16 vCPUs (AMD EPYC, Intel Xeon).", "RPBE single point on a slab in our DFT code, with a search for lower electronic states, 2 runs (80 to 92 atoms): 39 to 64 s each on 16 vCPUs (AMD EPYC).", "searches for saddles and their ends with a learned potential, and not DFT (92 atoms): 20 s on one shared H100.", "rev-vdW-DF2 force constants of an adsorbate by finite differences in our DFT code, 2 runs (92 atoms): 843 to 927 s each on 16 vCPUs (AMD EPYC)."]}